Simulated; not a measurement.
{"formula": "Ca2Pd2Pt2As3", "space_group": "I-4m2", "property": "plasma frequency and Fermi velocity", "method": {"name": "r²SCAN", "program": "The DFT code and BoltzTraP2 26.3.1", "known_error": "In our tests on 28 metals, its plasma frequencies missed the measured ones by 13% in the median and were mostly too high, most of all in the magnets Fe and FeSn, at 1.7 and 2.6 times the measured."}, "notes": ["BoltzTraP2 interpolated the bands from 302 irreducible k-points. The sums over the Fermi surface are at 300 K, without spin–orbit coupling. The plasma frequency is Drude's, unscreened. All electrons are taken to have one mean free path λ, which isn't calculated. Correlations that make electrons heavier are left out."], "values": {"plasma_frequency_eV": 3.37, "rms_fermi_velocity_1e5_m_per_s": 4.98, "resistivity_times_mean_free_path_1e-16_ohm_m2": 22.4, "lowest_plasma_frequency_eV": 2.13, "highest_plasma_frequency_eV": 3.84, "resistivity_times_mean_free_path_along_best_axis_1e-16_ohm_m2": 17.6, "resistivity_times_mean_free_path_along_worst_axis_1e-16_ohm_m2": 48.5}, "structure": {"cell": {"a": 4.203, "c": 20.091}, "sites": [["Ca", "4e", 0, 0, 0.1295], ["Pd", "4f", 0, 0.5, 0.4995], ["Pt", "4e", 0, 0, 0.3075], ["As", "2c", 0, 0.5, 0.25], ["As", "4e", 0, 0, 0.4266]], "relaxed_in": "r²SCAN", "starting_structure": "a calculated one, made by putting other elements into a structure from the Materials Project or the Crystallography Open Database and relaxing it with the learned potential PET-OMat"}, "ground_state": {"method": "r²SCAN", "program": "dft", "energy_above_hull_meV_per_atom": 5, "magnetic_order": "none"}, "notes_on_the_results": {"notes": ["The plasma frequency is 3.84 eV in the ab plane and 2.13 along c, with a root mean square of 3.37. On their own k-mesh, these sums have 0.35 states per eV and atom at the Fermi level.", "The resistivity times λ is 17.6 × 10⁻¹⁶ Ω m² in the ab plane and 48.5 along c, with a harmonic mean of 22.4."]}, "run_times": {"this_property": ["r²SCAN single point with band energies (9 atoms, 256 k-points, bands at 60 k-points): 25 s on 4 vCPUs (AMD EPYC).", "r²SCAN single point with band energies, 4 runs (9 atoms, 256 k-points): from 14 s (bands at 119 k-points) to 28 s (bands at 320 k-points) on 16 vCPUs (AMD EPYC), summing to 90 s.", "BoltzTraP2, band interpolation and Boltzmann transport, 3 runs (9 atoms, 6 bands): from 3 s (60 irreducible k-points) to 6 s (302 irreducible k-points) on 4 vCPUs (AMD EPYC), summing to 13 s.", "Together these used 27 vCPU-minutes."]}}